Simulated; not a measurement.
{"formula": "Ba3SrN2F2", "space_group": "Cm", "property": "elastic stiffness", "method": {"name": "r²SCAN, from the stresses under strains of about 1% with the atoms relaxed, at 0 K", "program": "dft", "known_error": "In our tests of r²SCAN on semiconductors and insulators without moments, the bulk modulus was typically 6% from the measured one (167 crystals), and the shear modulus 4%, mostly too high (57)."}, "notes": ["The constants are the independent ones, in Voigt's notation, with x along a and y in the plane of a and b.", "The first three moduli are a polycrystal's, as Hill's means of Reuss's and Voigt's bounds, and they give the sound speeds and the Debye temperature. The hydrostatic bulk modulus is a single crystal's, in the limit of zero pressure. The minimum conductivity is Cahill's estimate of what vibrations alone would carry in the same solid fully disordered, at high temperature, and isn't the crystal's.", "An elastically stable crystal can still have unstable vibrations.", "The remaining notes are on the crystal's structure and ground state.", "The gap in r²SCAN is typically 20 to 30% too narrow, by our tests."], "structure": {"cell": {"a": 13.252, "b": 3.918, "c": 6.832, "beta": 99.78}, "sites": [["Ba", "2a", 0, 0, 0], ["Ba", "2a", 0.2276, 0, 0.7363], ["Ba", "2a", 0.4973, 0, 0.4917], ["Sr", "2a", 0.7211, 0, 0.2358], ["N", "2a", 0.1115, 0, 0.3585], ["N", "2a", 0.6103, 0, 0.8665], ["F", "2a", 0.3428, 0, 0.1334], ["F", "2a", 0.8486, 0, 0.5698]], "relaxed_in": "r²SCAN", "starting_structure": "a calculated one, made by putting other elements into a structure from the Materials Project or the Crystallography Open Database and relaxing it with the learned potential PET-OMat"}, "values": {"bulk_modulus_GPa": 52.2, "shear_modulus_GPa": 23.6, "young_modulus_GPa": 61.5, "poisson_ratio": 0.3, "elastically_stable": true, "elastic_constants_GPa": {"C11": 74.1, "C12": 34.3, "C13": 34.5, "C22": 97.8, "C23": 36.3, "C33": 92.5, "C44": 29.8, "C55": 16.3, "C66": 23.6, "C15": 1.4, "C25": -1.5, "C35": -6.8, "C46": -4.4}, "density_g_per_cm3": 5.37, "hydrostatic_bulk_modulus_GPa": 51.7, "bulk_modulus_bounds_GPa": [51.7, 52.7], "shear_modulus_bounds_GPa": [22.6, 24.6], "universal_anisotropy_index": 0.45, "bulk_over_shear_modulus": 2.21, "young_moduli_along_x_y_z_GPa": [55.2, 76.5, 68.4], "linear_compressibilities_along_x_y_z_per_TPa": [8.35, 5.17, 5.83], "longitudinal_sound_speed_km_per_s": 3.95, "transverse_sound_speed_km_per_s": 2.1, "mean_sound_speed_km_per_s": 2.34, "debye_temperature_K": 249, "minimum_lattice_thermal_conductivity_W_per_m_K": 0.58}, "ground_state": {"method": "r²SCAN", "program": "dft", "energy_above_hull_meV_per_atom": 3, "magnetic_order": "none"}, "run_times": {"this_property": ["r²SCAN relaxation in a fixed cell for the elastic constants, 8 runs (8 atoms, 120 k-points): from 17 s (4 steps) to 1.7 min (5 steps) on 4 vCPUs, summing to 6.4 min.", "r²SCAN relaxation in a fixed cell for the elastic constants (8 atoms, 120 k-points, 5 steps): 22 s on 16 vCPUs (Intel Xeon).", "Together these used 31 vCPU-minutes."]}}